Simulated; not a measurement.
{"formula": "MnH2C6O4S", "space_group": "C2/c", "property": "orbital make-up of the electronic states", "method": {"name": "r²SCAN+rVV10, with Löwdin's projections of the states", "program": "our DFT code", "known_error": "In our tests on 61 crystals, our DFT code and VASP agreed within 0.05 eV on a centre and 1 point on a share nine times in ten, but another choice of orbitals often changes a share by 10 to 60% of itself, and typically moves a centre by 0.1 eV, or by 0.3 for an early metal's d and 0.7 for a metal's p."}, "notes": ["Our DFT code projects the states on free atoms' orbitals, made orthogonal by Löwdin's method, and our own script averages over energy, so counts and shares are approximate.", "A shell's centre is the mean energy of the middle 80% of its filled states, over all its element's atoms, and its marks are the means around their 10% and 90% points. Its count includes its share of the bonds, so a formally empty shell has one too.", "Energies are from the valence-band top, and states are counted down to −12 eV. A shell may have gaps between its marks, so its centre is a mean and needn't be a level. Weight in a distant band can pull a mark far out, and the centre too.", "The shares of the highest filled and the lowest empty state are means over any states that are degenerate with them. Those within 0.3 eV can differ, since a flatter band nearby can outweigh that state.", "The rest of the states lies in shells that aren't named, such as most elements' outer s, or in no orbital, as between the atoms. Most metals' empty p shells aren't projected on, so their neighbours' counts and shares take in part of that weight.", "The remaining notes are on the crystal's structure and ground state.", "Without a U, the gap in r²SCAN+rVV10 of a compound with moments on an open d shell can be several times too narrow.", "r²SCAN+rVV10 can choose the wrong magnetic order, or give one to a crystal that really has none."], "caution": "Some of these results are doubtful; see the notes after them.", "structure": {"cell": {"a": 4.562, "b": 26.264, "c": 6.033, "beta": 110.16}, "sites": [["Mn", "4e", 0, 0.2228, 0.25], ["H", "8f", 0.2246, 0.4277, 0.9668], ["C", "8f", 0.071, 0.369, 0.1611], ["C", "8f", 0.1227, 0.4173, 0.0976], ["C", "8f", 0.1399, 0.3248, 0.0345], ["O", "8f", 0.0236, 0.2842, 0.4881], ["O", "8f", 0.1518, 0.1696, 0.0547], ["S", "4e", 0, 0.4624, 0.25]], "relaxed_in": "r²SCAN+rVV10", "starting_structure": "a measured one from the Crystallography Open Database"}, "values": {"filled_shells": {"Mn 3d": {"electrons_per_atom": 5.2, "centre_eV": -1.7, "lower_mark_eV": -4.9, "upper_mark_eV": -0.2}, "H 1s": {"electrons_per_atom": 0.7, "centre_eV": -7.77, "lower_mark_eV": -11.0, "upper_mark_eV": -5.8}, "C 2p": {"electrons_per_atom": 2.4, "centre_eV": -6.27, "lower_mark_eV": -10.7, "upper_mark_eV": -1.9}, "O 2p": {"electrons_per_atom": 4.8, "centre_eV": -4.93, "lower_mark_eV": -8.8, "upper_mark_eV": -2.1}, "S 3p": {"electrons_per_atom": 3.8, "centre_eV": -4.73, "lower_mark_eV": -8.5, "upper_mark_eV": -2.1}}, "shares_within_0.3_eV_of_the_valence_band_top_percent": {"Mn 3d": 63, "O 2p": 25, "C 2p": 6, "S 3p": 1, "the rest": 4}, "shares_within_0.3_eV_of_the_conduction_band_bottom_percent": {"C 2p": 62, "O 2p": 16, "S 3p": 9, "Mn 3d": 5, "the rest": 8}, "shares_of_the_highest_filled_state_percent": {"Mn 3d": 63, "O 2p": 26, "C 2p": 7, "S 3p": 1, "the rest": 4}, "shares_of_the_lowest_empty_state_percent": {"C 2p": 64, "O 2p": 18, "Mn 3d": 4, "S 3p": 3, "H 1s": 1, "the rest": 10}}, "ground_state": {"method": "r²SCAN+rVV10", "program": "our DFT code", "energy_above_hull_meV_per_atom": 200, "magnetic_order": "antiferromagnetic"}, "notes_on_the_results": {"notes": ["What a shell has below the lowest energy that is counted, as in the 2s bands of N, O and F, is left out, so its count can be short. That limit may run through a band here, so the marks and centres of H 1s and C 2p may depend on it."]}, "run_times": {"this_property": ["Our DFT code, r²SCAN+rVV10 single point with density of states (56 atoms, 45 k-points, 350-point k-mesh for the density of states, spin-polarised): 6.0 min on 16 vCPUs (AMD EPYC)."]}}